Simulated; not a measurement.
{"formula": "Cs3Pm2TbSe6", "space_group": "C2/m", "property": "band gap", "method": {"name": "HSE06, without phonons or spin–orbit coupling", "program": "our DFT code", "known_error": "In our tests on six semiconductors with 4f electrons in the core, HSE06's gap was narrower than the measured one, mostly an edge of absorption, by 0.35 eV on average and by up to 0.6."}, "notes": ["HSE06's band edges were sought on its k-mesh, at points where the ground state's bands lie at or near their edges, and where its own levels pointed to a narrower gap. So a place that symmetry doesn't fix is usually taken from those bands, and is only rough.", "Real 4f levels can lie within the gap, and absorb light below it.", "Coordinates of k are in the reciprocal axes of the conventional cell.", "The remaining notes are on the crystal's structure and ground state.", "Pm and Tb are calculated as trivalent, with their 4f electrons held in the core, so those moments and levels are left out. Their PAW files are pslibrary's, regenerated with an added f projector that was set by agreement with VASP."], "structure": {"cell": {"a": 7.424, "b": 12.861, "c": 8.692, "beta": 106.54}, "sites": [["Cs", "2a", 0, 0, 0], ["Cs", "4g", 0, 0.3319, 0], ["Pm", "4h", 0, 0.1665, 0.5], ["Tb", "2d", 0, 0.5, 0.5], ["Se", "4i", 0.2357, 0, 0.6904], ["Se", "8j", 0.227, 0.3361, 0.6896]], "relaxed_in": "r²SCAN+rVV10", "starting_structure": "a calculated one from the Alexandria database"}, "values": {"band_gap_eV": 2.56, "gap_type": "indirect", "valence_top_at": "Γ", "conduction_bottom_at": "zone-boundary point k = (0.5, 0.5, −0.5)", "least_direct_gap_eV": 2.97, "least_direct_gap_at": "near k = (0.5, 0.39, −0.5)"}, "ground_state": {"method": "r²SCAN+rVV10", "program": "our DFT code", "energy_above_hull_meV_per_atom": 2, "band_gap_eV": 2.07, "magnetic_order_without_4f_moments": "none"}, "run_times": {"this_property": ["Our DFT code, HSE06 single point with band energies (12 atoms, 3×3×3 k-mesh, bands at 6 k-points): 7.3 min on 16 vCPUs (Intel Xeon)."]}}